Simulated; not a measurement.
{"formula": "HfAs", "space_group": "P6_3/mmc", "property": "phonon spectrum", "method": {"name": "harmonic phonons by finite displacements in r²SCAN", "program": "The DFT code for the forces and phonopy 4.13 for the interpolation, with our own scripts for the force constants and sums", "known_error": "In our tests on crystals that r²SCAN makes metals without moments, the entropy at 298 K was typically 2% from the measured one and at worst 13% too low (13 crystals), the highest optical frequency at Γ, without any longitudinal shift, typically 4% and at worst 14% (14), and the zone's boundary wasn't tested."}, "notes": ["The force constants are from frozen waves at 8 distinct wavevectors, on a superlattice that is at least 15 Å across.", "The electrons are smeared by 0.15 eV, which weakens any anomaly that comes from the Fermi surface.", "The sums over the modes are given whether or not the crystal survives to each temperature, and leave out anharmonicity, thermal expansion and the electrons' part.", "The k-points can move a metal's low modes far: in our tests a denser mesh raised one by half in one metal, and made a large imaginary one real in another.", "An instability that the Fermi surface causes between the calculated wavevectors could be missed, as could a weak one to a uniform strain.", "The Debye temperature is that of a Debye spectrum with the same mean frequency, and can lie far from the usual one, which rests on the sound waves.", "The dispersion's lines are in the reciprocal axes of the conventional cell, and run from Γ up to the wave that doubles the primitive cell. A point with * is interpolated, which is least sure for the lowest branches, and can make a real mode imaginary.", "The values leave out spin–orbit coupling."], "caution": "The crystal's structure or ground state is in some doubt; see the notes after the results.", "structure": {"cell": {"a": 3.793, "c": 12.684}, "sites": [["Hf", "4f", "1/3", "2/3", 0.6172], ["As", "2a", 0, 0, 0], ["As", "2c", "1/3", "2/3", 0.25]], "relaxed_in": "r²SCAN", "starting_structure": "a calculated one from the Materials Project"}, "values": {"has_imaginary_modes": false, "highest_frequency_cm-1": 256, "optical_frequencies_at_gamma_cm-1": [76, 76, 86, 86, 101, 111, 118, 118, 153, 180, 180, 182, 182, 207, 211, 236, 237, 243, 243, 246, 246], "frequencies_at_zone_boundary_cm-1": {"A": [43, 43, 43, 43, 58, 58, 108, 108, 108, 108, 140, 140, 180, 180, 180, 180, 210, 210, 237, 237, 244, 244, 244, 244], "M": [52, 77, 81, 89, 93, 96, 100, 101, 105, 114, 117, 126, 184, 184, 198, 204, 205, 209, 233, 238, 247, 249, 255, 256], "L": [65, 65, 82, 82, 96, 96, 103, 103, 108, 108, 121, 121, 184, 184, 202, 202, 207, 207, 236, 236, 248, 248, 256, 256]}, "dispersion_cm-1": {"(ζ, 0, 0)": {"ζ = 0": [0, 0, 0, 76, 76, 86, 86, 101, 111, 118, 118, 153, 180, 180, 182, 182, 207, 211, 236, 237, 243, 243, 246, 246], "ζ = 1/8*": [26, 41, 54, 67, 75, 78, 89, 108, 115, 116, 121, 144, 181, 183, 185, 188, 206, 210, 236, 236, 245, 247, 247, 248], "ζ = 1/4": [53, 65, 66, 79, 85, 88, 94, 97, 114, 121, 124, 134, 183, 185, 195, 197, 203, 207, 235, 236, 247, 248, 250, 254], "ζ = 3/8*": [61, 71, 73, 81, 92, 96, 104, 106, 112, 114, 115, 130, 184, 185, 200, 203, 205, 205, 234, 236, 247, 249, 253, 255], "ζ = 1/2": [52, 77, 81, 89, 93, 96, 100, 101, 105, 114, 117, 126, 184, 184, 198, 204, 205, 209, 233, 238, 247, 249, 255, 256]}, "(ζ, ζ, 0)": {"ζ = 0": [0, 0, 0, 76, 76, 86, 86, 101, 111, 118, 118, 153, 180, 180, 182, 182, 207, 211, 236, 237, 243, 243, 246, 246], "ζ = 1/6*": [65, 68, 76, 79, 81, 89, 96, 105, 107, 124, 125, 128, 186, 186, 196, 197, 202, 205, 235, 235, 247, 249, 250, 254], "ζ = 1/4": [64, 67, 85, 86, 92, 93, 99, 101, 112, 114, 116, 121, 186, 191, 200, 201, 201, 202, 233, 235, 246, 250, 252, 254], "ζ = 1/3*": [64, 65, 82, 82, 91, 91, 96, 102, 113, 113, 116, 116, 185, 197, 199, 199, 200, 200, 231, 235, 249, 249, 251, 251], "ζ = 1/2": [52, 77, 81, 89, 93, 96, 100, 101, 105, 114, 117, 126, 184, 184, 198, 204, 205, 209, 233, 238, 247, 249, 255, 256]}, "(0, 0, ζ)": {"ζ = 0": [0, 0, 0, 76, 76, 86, 86, 101, 111, 118, 118, 153, 180, 180, 182, 182, 207, 211, 236, 237, 243, 243, 246, 246], "ζ = 1/8*": [11, 11, 15, 71, 71, 91, 91, 94, 117, 117, 117, 152, 180, 180, 181, 181, 207, 211, 236, 237, 243, 243, 246, 246], "ζ = 1/4*": [22, 22, 30, 63, 63, 83, 97, 97, 115, 115, 126, 150, 180, 180, 181, 181, 208, 211, 236, 237, 244, 244, 246, 246], "ζ = 3/8*": [33, 33, 44, 54, 54, 71, 103, 103, 112, 112, 133, 146, 180, 180, 181, 181, 209, 211, 237, 237, 244, 244, 245, 245], "ζ = 1/2": [43, 43, 43, 43, 58, 58, 108, 108, 108, 108, 140, 140, 180, 180, 180, 180, 210, 210, 237, 237, 244, 244, 244, 244]}}, "density_of_states": {"bin_width_cm-1": 20, "percent_of_modes": [0, 1, 2, 11, 13, 16, 6, 0, 0, 13, 12, 8, 17]}, "mean_frequency_cm-1": 157, "mean_frequency_by_element_cm-1": {"Hf": 113, "As": 202}, "debye_temperature_of_the_mean_frequency_K": 302, "widest_gap_cm-1": 27, "branch_groups": [{"branches": 12, "range_cm-1": [0, 153], "kinetic_energy_percent": {"Hf": 87, "As": 13}}, {"branches": 6, "range_cm-1": [180, 211], "kinetic_energy_percent": {"As": 90, "Hf": 10}}, {"branches": 6, "range_cm-1": [231, 256], "kinetic_energy_percent": {"As": 84, "Hf": 16}}], "zero_point_energy_meV_per_atom": 29.2, "vibrational_free_energy_meV_per_atom": {"50 K": 29, "100 K": 24, "200 K": 4, "298 K": -27, "600 K": -167, "1000 K": -412}, "vibrational_entropy_J_per_K_mol_atoms": {"50 K": 4.0, "100 K": 12.4, "200 K": 26.1, "298 K": 35.2, "600 K": 52.1, "1000 K": 64.8}, "isochoric_heat_capacity_J_per_K_mol_atoms": {"50 K": 8.0, "100 K": 16.4, "200 K": 22.1, "298 K": 23.6, "600 K": 24.6, "1000 K": 24.8}, "isochoric_specific_heat_at_298_K_J_per_g_K": 0.186, "mean_on_site_force_constant_N_per_m": {"Hf": 158, "As": 192}, "rms_displacement_along_one_axis_at_298_K_Å": {"Hf": 0.071, "As": 0.067}, "rms_displacement_along_one_axis_at_0_K_Å": {"Hf": 0.031, "As": 0.036}, "rms_displacement_by_axis_at_298_K_Å": {"Hf": {"c": 0.063, "perpendicular to c": 0.075}, "As": {"c": 0.069, "perpendicular to c": 0.066}}}, "ground_state": {"method": "r²SCAN", "program": "dft", "energy_above_hull_meV_per_atom": 0, "magnetic_order": "none"}, "notes_on_the_results": {"notes": ["The zone's boundary is listed only where a wave doubles the cell. The softest mode there has 73% of its kinetic energy on Hf and 27% on As, and moves the atoms mostly perpendicular to c.", "The remaining notes are on the crystal's structure and ground state.", "Only estimates put some other structures of this formula higher, so one may still be lower. They rest partly on a stored DFT result in the DFT code's r²SCAN+rVV10, shifted by a fit to the scale of the DFT code's r²SCAN, and partly on a structure that a learned potential relaxed, and DFT didn't."]}, "run_times": {"this_property": ["r²SCAN single point (8 atoms, 768 k-points): 33 s on 4 vCPUs (AMD EPYC).", "r²SCAN single point, 32 runs: from 34 s (8 atoms, 768 k-points) to 5.8 min (32 atoms, 192 k-points) on 16 vCPUs, summing to 66 min.", "phonopy, phonon spectrum and thermal properties from given force constants (8 atoms): 1 s on 4 vCPUs (AMD EPYC).", "phonopy, phonon density of states from given force constants (8 atoms): 1 s on 4 vCPUs (AMD EPYC).", "phonopy, phonon dispersion from given force constants (8 atoms): 2 s on 4 vCPUs (AMD EPYC).", "Together these used 18 vCPU-hours."]}}